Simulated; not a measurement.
{"material": "amorphous Zr₀.₆Ba₀.₄O₁.₁₆N₀.₂₉ on GaN", "family": "amorphous insulators on GaN and silicon carbide", "design": {"channel": "GaN", "host": "Zr", "guest": "Ba", "share": 0.4, "nitrogen": 0.2}, "what": "one periodic stack of amorphous Zr₀.₆Ba₀.₄O₁.₁₆N₀.₂₉ and GaN(0001), with two interfaces", "formula": "Ba17Ga120Zr25H18N134O55", "method": "Quenched from the melt with the learned potential PET-MAD, and partly relaxed in r²SCAN with the channel's inner planes held. The barriers use this stack's line-up, HSE06 edges for the channel, and dielectric-dependent PBE0 edges for the vibrating glass. The channel is two mirrored halves, whose backs are capped with hydrogen and face each other across a gap.", "check_against_measurements": {"summary": "Barriers for holes were compared with 18 photoemission values from three groups, mostly of simple oxides on GaN. A change of insulator within one group's values was 0.63 eV off, against 1.03 eV for predicting no change, but among the metal oxides alone it was hardly better than predicting no change. Barriers for electrons failed the same check (1.6 eV off, no better than no change), and oxynitrides, the interface's own dipole and the other properties are unchecked.", "properties": {"barrier for holes": {"bar": "missed, with an error in a change of 0.63 eV, where 0.5 was allowed and predicting no change gives 1.03", "least_change_taken_as_resolved": "0.65 eV"}}, "failed": {"barrier for electrons": "an error in a change of 1.63 eV, against a bar of 0.50 and 1.60 for predicting no change"}}, "known_limit": "Against 12 measured cases on GaN and SiC, ten of this method's conduction edges were within about 0.8 eV, as often high as low. MgO's was about 3 eV too low, and that of an oxide of Al and Ti 1.5 eV too high. So a change in the barrier for electrons between insulators was no better than predicting none.", "caveats": ["By our own rule, a cell is partly crystallised if its cations' strongest Bragg peak is over half a perfect crystal's. Glassy ones have 0.15 to 0.4 of it, and some lie between.", "The hybrid's gaps of these glasses can miss those of real films by about 2 eV either way. Silica's is 9.9 eV against a measured 8.9 (Afanas'ev and Stesmans, 2000), and MgO's barriers on GaN are 2.3 eV for holes and 0.1 for electrons, against a measured 1.2 and 2.8 (Supardan and colleagues, 2019)."], "against_photoemission": "This very pair wasn't compared. In the check's ZrO₂ on GaN, the insulator's conduction edge over the channel's valence edge is 0.32 eV below one group's measured value, and the barrier for holes is 0.75 eV above one group's measured value. Nitrogen moves the valence edge, and this design may miss by another amount.", "quench_ps": 13.8, "partly_crystallised": false, "strongest_bragg_peak_of_the_cations": 0.187, "barriers_ev": {"electrons": 1.594, "holes": -0.52}, "r2scan_gap_at_one_k_point_ev": 1.483, "largest_force_left_ev_angstrom": 0.108, "structure_from_learned_potential": {"lattice_angstrom": [[9.567, 5.524, 0.0], [-9.567, 5.524, 0.0], [0.0, 0.0, 49.254]], "sites_fractional": [["Ga", 0.0009, 0.5236, 0.5683], ["Ga", 0.1464, 0.8152, 0.5693], ["Ga", 0.009, 0.0095, 0.5715], ["Ga", 0.1704, 0.3457, 0.5694], ["Ga", 0.3298, 0.6717, 0.5719], ["Ga", 0.3341, 0.1708, 0.5708], ["Ga", 0.5064, 0.5041, 0.5703], ["Ga", 0.6717, 0.8381, 0.5619], ["Ga", 0.5011, 0.0003, 0.5688], ["Ga", 0.669, 0.3358, 0.5711], ["Ga", 0.8556, 0.6676, 0.567], ["Ga", 0.8389, 0.1789, 0.5711], ["N", 0.1737, 0.6707, 0.5539], ["N", 0.3259, 0.9948, 0.5596], ["N", 0.1697, 0.1761, 0.5572], ["N", 0.3411, 0.5098, 0.5578], ["N", 0.5013, 0.833, 0.5565], ["N", 0.5009, 0.3346, 0.5571], ["N", 0.6792, 0.672, 0.5579], ["N", 0.8398, 0.0092, 0.5582], ["N", 0.6673, 0.1676, 0.5567], ["N", 0.8265, 0.4941, 0.5537], ["N", 0.0021, 0.8472, 0.5546], ["N", 0.003, 0.3478, 0.5579], ["Ga", 0.1676, 0.6669, 0.5157], ["Ga", 0.3313, 0.9991, 0.5179], ["Ga", 0.1675, 0.1679, 0.5174], ["Ga", 0.3344, 0.5017, 0.5176], ["Ga", 0.4972, 0.8325, 0.5162], ["Ga", 0.5005, 0.3331, 0.5174], ["Ga", 0.668, 0.6648, 0.5164], ["Ga", 0.8372, 0.0039, 0.5167], ["Ga", 0.6673, 0.1677, 0.5172], ["Ga", 0.832, 0.4979, 0.5154], ["Ga", 0.0008, 0.8358, 0.5159], ["Ga", 0.0006, 0.3359, 0.5175], ["N", 0.0, 0.5, 0.5039], ["N", 0.1667, 0.8333, 0.5039], ["N", 0.0, 0.0, 0.5039], ["N", 0.1667, 0.3333, 0.5039], ["N", 0.3333, 0.6667, 0.5039], ["N", 0.3333, 0.1667, 0.5039], ["N", 0.5, 0.5, 0.5039], ["N", 0.6667, 0.8333, 0.5039], ["N", 0.5, 0.0, 0.5039], ["N", 0.6667, 0.3333, 0.5039], ["N", 0.8333, 0.6667, 0.5039], ["N", 0.8333, 0.1667, 0.5039], ["Ga", 0.0, 0.5, 0.4642], ["Ga", 0.1667, 0.8333, 0.4642], ["Ga", 0.0, 0.0, 0.4642], ["Ga", 0.1667, 0.3333, 0.4642], ["Ga", 0.3333, 0.6667, 0.4642], ["Ga", 0.3333, 0.1667, 0.4642], ["Ga", 0.5, 0.5, 0.4642], ["Ga", 0.6667, 0.8333, 0.4642], ["Ga", 0.5, 0.0, 0.4642], ["Ga", 0.6667, 0.3333, 0.4642], ["Ga", 0.8333, 0.6667, 0.4642], ["Ga", 0.8333, 0.1667, 0.4642], ["N", 0.1667, 0.6667, 0.4512], ["N", 0.3333, 1.0, 0.4512], ["N", 0.1667, 0.1667, 0.4512], ["N", 0.3333, 0.5, 0.4512], ["N", 0.5, 0.8333, 0.4512], ["N", 0.5, 0.3333, 0.4512], ["N", 0.6667, 0.6667, 0.4512], ["N", 0.8333, 1.0, 0.4512], ["N", 0.6667, 0.1667, 0.4512], ["N", 0.8333, 0.5, 0.4512], ["N", 0.0, 0.8333, 0.4512], ["N", 1.0, 0.3333, 0.4512], ["Ga", 0.1667, 0.6667, 0.4115], ["Ga", 0.3333, 1.0, 0.4115], ["Ga", 0.1667, 0.1667, 0.4115], ["Ga", 0.3333, 0.5, 0.4115], ["Ga", 0.5, 0.8333, 0.4115], ["Ga", 0.5, 0.3333, 0.4115], ["Ga", 0.6667, 0.6667, 0.4115], ["Ga", 0.8333, 1.0, 0.4115], ["Ga", 0.6667, 0.1667, 0.4115], ["Ga", 0.8333, 0.5, 0.4115], ["Ga", 0.0, 0.8333, 0.4115], ["Ga", 1.0, 0.3333, 0.4115], ["N", 0.0, 0.5, 0.3985], ["N", 0.1667, 0.8333, 0.3985], ["N", 0.0, 0.0, 0.3985], ["N", 0.1667, 0.3333, 0.3985], ["N", 0.3333, 0.6667, 0.3985], ["N", 0.3333, 0.1667, 0.3985], ["N", 0.5, 0.5, 0.3985], ["N", 0.6667, 0.8333, 0.3985], ["N", 0.5, 0.0, 0.3985], ["N", 0.6667, 0.3333, 0.3985], ["N", 0.8333, 0.6667, 0.3985], ["N", 0.8333, 0.1667, 0.3985], ["Ga", 0.0, 0.5, 0.3587], ["Ga", 0.1667, 0.8333, 0.3587], ["Ga", 0.0, 0.0, 0.3587], ["Ga", 0.1667, 0.3333, 0.3587], ["Ga", 0.3333, 0.6667, 0.3587], ["Ga", 0.3333, 0.1667, 0.3587], ["Ga", 0.5, 0.5, 0.3587], ["Ga", 0.6667, 0.8333, 0.3587], ["Ga", 0.5, 0.0, 0.3587], ["Ga", 0.6667, 0.3333, 0.3587], ["Ga", 0.8333, 0.6667, 0.3587], ["Ga", 0.8333, 0.1667, 0.3587], ["N", 0.1667, 0.6667, 0.3457], ["N", 0.3333, 1.0, 0.3457], ["N", 0.1667, 0.1667, 0.3457], ["N", 0.3333, 0.5, 0.3457], ["N", 0.5, 0.8333, 0.3457], ["N", 0.5, 0.3333, 0.3457], ["N", 0.6667, 0.6667, 0.3457], ["N", 0.8333, 1.0, 0.3457], ["N", 0.6667, 0.1667, 0.3457], ["N", 0.8333, 0.5, 0.3457], ["N", 0.0, 0.8333, 0.3457], ["N", 1.0, 0.3333, 0.3457], ["H", 0.3333, 1.0, 0.325], ["H", 0.1667, 0.1667, 0.325], ["H", 0.3333, 0.5, 0.325], ["H", 0.5, 0.8333, 0.325], ["H", 0.6667, 0.6667, 0.325], ["H", 0.6667, 0.1667, 0.325], ["H", 0.8333, 0.5, 0.325], ["H", 0.0, 0.8333, 0.325], ["H", 1.0, 0.3333, 0.325], ["Ga", 0.9994, 0.5022, 0.9995], ["Ga", 0.1712, 0.829, 0.9969], ["Ga", 0.9928, 0.9895, 0.9989], ["Ga", 0.1677, 0.3343, 0.01], ["Ga", 0.324, 0.6549, 0.9982], ["Ga", 0.3336, 0.1638, 0.9982], ["Ga", 0.5025, 0.4974, 0.0027], ["Ga", 0.6588, 0.8235, 0.9944], ["Ga", 0.4971, 0.996, 0.0061], ["Ga", 0.6676, 0.3348, 0.0017], ["Ga", 0.8334, 0.6646, 0.0019], ["Ga", 0.8346, 0.1625, 0.997], ["N", 0.1664, 0.664, 0.0133], ["N", 0.3314, 0.9986, 0.0133], ["N", 0.1627, 0.1614, 0.012], ["N", 0.3364, 0.4992, 0.0152], ["N", 0.4954, 0.8259, 0.0109], ["N", 0.4969, 0.3274, 0.0141], ["N", 0.6665, 0.6679, 0.0133], ["N", 0.8257, 0.9918, 0.0111], ["N", 0.6678, 0.1642, 0.012], ["N", 0.8342, 0.4985, 0.0143], ["N", 0.0058, 0.8318, 0.0124], ["N", 0.9977, 0.3328, 0.0127], ["Ga", 0.1667, 0.6669, 0.0523], ["Ga", 0.3312, 0.9992, 0.0531], ["Ga", 0.1661, 0.1627, 0.0532], ["Ga", 0.3361, 0.5027, 0.0545], ["Ga", 0.5003, 0.8303, 0.0523], ["Ga", 0.4993, 0.3322, 0.0531], ["Ga", 0.6675, 0.6683, 0.0527], ["Ga", 0.8316, 0.9981, 0.0512], ["Ga", 0.6683, 0.1676, 0.0529], ["Ga", 0.834, 0.5006, 0.0533], ["Ga", 0.0017, 0.8332, 0.0522], ["Ga", 0.9965, 0.3336, 0.0533], ["N", 0.0, 0.5, 0.0657], ["N", 0.1667, 0.8333, 0.0657], ["N", 0.0, 0.0, 0.0657], ["N", 0.1667, 0.3333, 0.0657], ["N", 0.3333, 0.6667, 0.0657], ["N", 0.3333, 0.1667, 0.0657], ["N", 0.5, 0.5, 0.0657], ["N", 0.6667, 0.8333, 0.0657], ["N", 0.5, 0.0, 0.0657], ["N", 0.6667, 0.3333, 0.0657], ["N", 0.8333, 0.6667, 0.0657], ["N", 0.8333, 0.1667, 0.0657], ["Ga", 0.0, 0.5, 0.1055], ["Ga", 0.1667, 0.8333, 0.1055], ["Ga", 0.0, 0.0, 0.1055], ["Ga", 0.1667, 0.3333, 0.1055], ["Ga", 0.3333, 0.6667, 0.1055], ["Ga", 0.3333, 0.1667, 0.1055], ["Ga", 0.5, 0.5, 0.1055], ["Ga", 0.6667, 0.8333, 0.1055], ["Ga", 0.5, 0.0, 0.1055], ["Ga", 0.6667, 0.3333, 0.1055], ["Ga", 0.8333, 0.6667, 0.1055], ["Ga", 0.8333, 0.1667, 0.1055], ["N", 0.1667, 0.6667, 0.1185], ["N", 0.3333, 1.0, 0.1185], ["N", 0.1667, 0.1667, 0.1185], ["N", 0.3333, 0.5, 0.1185], ["N", 0.5, 0.8333, 0.1185], ["N", 0.5, 0.3333, 0.1185], ["N", 0.6667, 0.6667, 0.1185], ["N", 0.8333, 1.0, 0.1185], ["N", 0.6667, 0.1667, 0.1185], ["N", 0.8333, 0.5, 0.1185], ["N", 0.0, 0.8333, 0.1185], ["N", 1.0, 0.3333, 0.1185], ["Ga", 0.1667, 0.6667, 0.1582], ["Ga", 0.3333, 1.0, 0.1582], ["Ga", 0.1667, 0.1667, 0.1582], ["Ga", 0.3333, 0.5, 0.1582], ["Ga", 0.5, 0.8333, 0.1582], ["Ga", 0.5, 0.3333, 0.1582], ["Ga", 0.6667, 0.6667, 0.1582], ["Ga", 0.8333, 1.0, 0.1582], ["Ga", 0.6667, 0.1667, 0.1582], ["Ga", 0.8333, 0.5, 0.1582], ["Ga", 0.0, 0.8333, 0.1582], ["Ga", 1.0, 0.3333, 0.1582], ["N", 0.0, 0.5, 0.1712], ["N", 0.1667, 0.8333, 0.1712], ["N", 0.0, 0.0, 0.1712], ["N", 0.1667, 0.3333, 0.1712], ["N", 0.3333, 0.6667, 0.1712], ["N", 0.3333, 0.1667, 0.1712], ["N", 0.5, 0.5, 0.1712], ["N", 0.6667, 0.8333, 0.1712], ["N", 0.5, 0.0, 0.1712], ["N", 0.6667, 0.3333, 0.1712], ["N", 0.8333, 0.6667, 0.1712], ["N", 0.8333, 0.1667, 0.1712], ["Ga", 0.0, 0.5, 0.2109], ["Ga", 0.1667, 0.8333, 0.2109], ["Ga", 0.0, 0.0, 0.2109], ["Ga", 0.1667, 0.3333, 0.2109], ["Ga", 0.3333, 0.6667, 0.2109], ["Ga", 0.3333, 0.1667, 0.2109], ["Ga", 0.5, 0.5, 0.2109], ["Ga", 0.6667, 0.8333, 0.2109], ["Ga", 0.5, 0.0, 0.2109], ["Ga", 0.6667, 0.3333, 0.2109], ["Ga", 0.8333, 0.6667, 0.2109], ["Ga", 0.8333, 0.1667, 0.2109], ["N", 0.1667, 0.6667, 0.2239], ["N", 0.3333, 1.0, 0.2239], ["N", 0.1667, 0.1667, 0.2239], ["N", 0.3333, 0.5, 0.2239], ["N", 0.5, 0.8333, 0.2239], ["N", 0.5, 0.3333, 0.2239], ["N", 0.6667, 0.6667, 0.2239], ["N", 0.8333, 1.0, 0.2239], ["N", 0.6667, 0.1667, 0.2239], ["N", 0.8333, 0.5, 0.2239], ["N", 0.0, 0.8333, 0.2239], ["N", 1.0, 0.3333, 0.2239], ["H", 0.3333, 1.0, 0.2446], ["H", 0.1667, 0.1667, 0.2446], ["H", 0.3333, 0.5, 0.2446], ["H", 0.5, 0.8333, 0.2446], ["H", 0.6667, 0.6667, 0.2446], ["H", 0.6667, 0.1667, 0.2446], ["H", 0.8333, 0.5, 0.2446], ["H", 0.0, 0.8333, 0.2446], ["H", 1.0, 0.3333, 0.2446], ["O", 0.6034, 0.8476, 0.7264], ["Zr", 0.7429, 0.7318, 0.8724], ["O", 0.1689, 0.3528, 0.6073], ["Zr", 0.6649, 0.1575, 0.626], ["O", 0.8035, 0.761, 0.7591], ["Ba", 0.0073, 0.4497, 0.634], ["O", 0.3325, 0.6574, 0.9095], ["O", 0.4449, 0.5695, 0.7041], ["N", 0.6348, 0.7879, 0.9549], ["O", 0.4463, 0.059, 0.9129], ["O", 0.298, 0.3965, 0.8207], ["O", 0.0707, 0.3754, 0.7178], ["Zr", 0.9355, 0.68, 0.7548], ["O", 0.6093, 0.3588, 0.8153], ["O", 0.3345, 0.1882, 0.6088], ["N", 0.2905, 0.922, 0.8148], ["Zr", 0.4466, 0.6127, 0.938], ["Zr", 0.8816, 0.3627, 0.7223], ["O", 0.7322, 0.8278, 0.8395], ["O", 0.0095, 0.7026, 0.7161], ["O", 0.4949, 0.4877, 0.9655], ["Zr", 0.8299, 0.6071, 0.6897], ["N", 0.5442, 0.0987, 0.7827], ["O", 0.3997, 0.4153, 0.9177], ["O", 0.7579, 0.9846, 0.775], ["Zr", 0.9928, 0.6849, 0.8841], ["O", 0.982, 0.9744, 0.9612], ["O", 0.0417, 0.1818, 0.7891], ["Ba", 0.3866, 0.8758, 0.8729], ["O", 0.4851, 0.5567, 0.7649], ["O", 0.5415, 0.5955, 0.8711], ["N", 0.6506, 0.5076, 0.6613], ["O", 0.8459, 0.1929, 0.6083], ["Zr", 0.9457, 0.9879, 0.7703], ["Ba", 0.167, 0.9957, 0.709], ["Zr", 0.1759, 0.2094, 0.6289], ["N", 0.2916, 0.5912, 0.962], ["O", 0.6632, 0.3714, 0.916], ["Zr", 0.5486, 0.1099, 0.6885], ["N", 0.6818, 0.5512, 0.7185], ["Ba", 0.2923, 0.913, 0.6314], ["Zr", 0.8306, 0.5238, 0.938], ["O", 0.8709, 0.4446, 0.6861], ["O", 0.1798, 0.8077, 0.9051], ["O", 0.0389, 0.9662, 0.8074], ["O", 0.3014, 0.6908, 0.6078], ["Zr", 0.1883, 0.3535, 0.6858], ["O", 0.987, 0.537, 0.9112], ["Zr", 0.2685, 0.9924, 0.9316], ["Zr", 0.0837, 0.8289, 0.8256], ["Zr", 0.0192, 0.0542, 0.8845], ["O", 0.9098, 0.8024, 0.6727], ["O", 0.6739, 0.3649, 0.9651], ["Zr", 0.3091, 0.9774, 0.7752], ["O", 0.6057, 0.1139, 0.8481], ["O", 0.3734, 0.9285, 0.6823], ["O", 0.8018, 0.5927, 0.8577], ["Ba", 0.2219, 0.3564, 0.758], ["O", 0.0508, 0.1927, 0.6626], ["N", 0.7038, 0.159, 0.723], ["N", 0.2159, 0.8298, 0.9599], ["O", 0.5179, 0.9944, 0.6062], ["Ba", 0.5458, 0.3617, 0.8724], ["N", 0.836, 0.682, 0.9117], ["O", 0.8597, 0.1797, 0.9609], ["O", 0.3918, 0.909, 0.7447], ["O", 0.5142, 0.1778, 0.6509], ["O", 0.111, 0.8897, 0.7575], ["Ba", 0.8282, 0.0079, 0.693], ["O", 0.0321, 0.0136, 0.6093], ["Ba", 0.2897, 0.7054, 0.7113], ["Zr", 0.6104, 0.0086, 0.753], ["O", 0.318, 0.1676, 0.7822], ["Ba", 0.5799, 0.3323, 0.7582], ["Ba", 0.241, 0.4376, 0.8731], ["O", 0.9941, 0.5262, 0.9622], ["Zr", 0.1756, 0.658, 0.9373], ["N", 0.6818, 0.3396, 0.6092], ["Ba", 0.5652, 0.5827, 0.8139], ["Zr", 0.4933, 0.1459, 0.821], ["Zr", 0.2014, 0.1889, 0.8178], ["Ba", 0.8739, 0.456, 0.8171], ["O", 0.2845, 0.291, 0.7121], ["N", 0.343, 0.3441, 0.6562], ["O", 0.0102, 0.2172, 0.9008], ["Zr", 0.4932, 0.4159, 0.693], ["O", 0.0873, 0.6665, 0.8502], ["O", 0.6934, 0.0964, 0.6633], ["N", 0.3363, 0.163, 0.96], ["O", 0.9743, 0.6857, 0.7969], ["O", 0.5373, 0.5222, 0.6071], ["Zr", 0.6068, 0.6721, 0.7362], ["Ba", 0.4287, 0.6222, 0.6411], ["Zr", 0.8245, 0.8224, 0.9395], ["O", 0.0003, 0.0566, 0.7335], ["O", 0.4913, 0.2363, 0.7062], ["Ba", 0.7382, 0.1522, 0.9194], ["O", 0.8195, 0.916, 0.8999], ["N", 0.8719, 0.4658, 0.7555], ["Zr", 0.4963, 0.3355, 0.943], ["O", 0.8292, 0.6686, 0.9646], ["O", 0.206, 0.5259, 0.6676], ["O", 0.3388, 0.1664, 0.8425], ["O", 0.1593, 0.0706, 0.9108], ["Ba", 0.8319, 0.7493, 0.6263], ["Zr", 0.5314, 0.3623, 0.6318], ["Ba", 0.8033, 0.0641, 0.8254], ["O", 0.0673, 0.1634, 0.8496], ["O", 0.0105, 0.8681, 0.8645], ["N", 0.9975, 0.6704, 0.5956], ["Ba", 0.1199, 0.2406, 0.9459]]}, "structure_after_r2scan": {"lattice_angstrom": [[9.567, 5.524, 0.0], [-9.567, 5.524, 0.0], [0.0, 0.0, 49.254]], "sites_fractional": [["Ga", 0.0007, 0.5226, 0.5689], ["Ga", 0.1462, 0.8137, 0.5699], ["Ga", 0.0095, 0.0079, 0.5716], ["Ga", 0.1703, 0.3443, 0.5699], ["Ga", 0.3297, 0.6705, 0.5721], ["Ga", 0.3342, 0.1697, 0.5711], ["Ga", 0.5061, 0.5026, 0.5706], ["Ga", 0.6718, 0.8372, 0.5621], ["Ga", 0.5013, 0.999, 0.569], ["Ga", 0.6695, 0.3345, 0.5714], ["Ga", 0.8555, 0.6666, 0.5679], ["Ga", 0.8384, 0.1765, 0.571], ["N", 0.173, 0.6694, 0.554], ["N", 0.3263, 0.994, 0.5596], ["N", 0.1699, 0.1753, 0.5572], ["N", 0.3409, 0.5084, 0.5578], ["N", 0.5014, 0.8321, 0.5564], ["N", 0.501, 0.3336, 0.5571], ["N", 0.679, 0.6709, 0.5578], ["N", 0.8403, 0.0079, 0.5579], ["N", 0.6674, 0.1661, 0.5565], ["N", 0.8271, 0.4939, 0.5539], ["N", 0.0021, 0.8454, 0.5547], ["N", 0.003, 0.3467, 0.5581], ["Ga", 0.1675, 0.6668, 0.5159], ["Ga", 0.3311, 0.9988, 0.5183], ["Ga", 0.1676, 0.168, 0.5176], ["Ga", 0.3342, 0.5016, 0.5179], ["Ga", 0.4972, 0.8325, 0.5165], ["Ga", 0.5005, 0.3329, 0.5177], ["Ga", 0.6683, 0.6647, 0.5168], ["Ga", 0.8374, 0.0039, 0.5169], ["Ga", 0.6672, 0.1676, 0.5174], ["Ga", 0.8321, 0.498, 0.5157], ["Ga", 0.0008, 0.8355, 0.5162], ["Ga", 0.0008, 0.3363, 0.5179], ["N", 0.0, 0.5, 0.5039], ["N", 0.1667, 0.8333, 0.5039], ["N", 0.0, 0.0, 0.5039], ["N", 0.1667, 0.3333, 0.5039], ["N", 0.3333, 0.6667, 0.5039], ["N", 0.3333, 0.1667, 0.5039], ["N", 0.5, 0.5, 0.5039], ["N", 0.6667, 0.8333, 0.5039], ["N", 0.5, 0.0, 0.5039], ["N", 0.6667, 0.3333, 0.5039], ["N", 0.8333, 0.6667, 0.5039], ["N", 0.8333, 0.1667, 0.5039], ["Ga", 0.0, 0.5, 0.4642], ["Ga", 0.1667, 0.8333, 0.4642], ["Ga", 0.0, 0.0, 0.4642], ["Ga", 0.1667, 0.3333, 0.4642], ["Ga", 0.3333, 0.6667, 0.4642], ["Ga", 0.3333, 0.1667, 0.4642], ["Ga", 0.5, 0.5, 0.4642], ["Ga", 0.6667, 0.8333, 0.4642], ["Ga", 0.5, 0.0, 0.4642], ["Ga", 0.6667, 0.3333, 0.4642], ["Ga", 0.8333, 0.6667, 0.4642], ["Ga", 0.8333, 0.1667, 0.4642], ["N", 0.1667, 0.6667, 0.4512], ["N", 0.3333, 1.0, 0.4512], ["N", 0.1667, 0.1667, 0.4512], ["N", 0.3333, 0.5, 0.4512], ["N", 0.5, 0.8333, 0.4512], ["N", 0.5, 0.3333, 0.4512], ["N", 0.6667, 0.6667, 0.4512], ["N", 0.8333, 1.0, 0.4512], ["N", 0.6667, 0.1667, 0.4512], ["N", 0.8333, 0.5, 0.4512], ["N", 0.0, 0.8333, 0.4512], ["N", 1.0, 0.3333, 0.4512], ["Ga", 0.1667, 0.6667, 0.4115], ["Ga", 0.3333, 1.0, 0.4115], ["Ga", 0.1667, 0.1667, 0.4115], ["Ga", 0.3333, 0.5, 0.4115], ["Ga", 0.5, 0.8333, 0.4115], ["Ga", 0.5, 0.3333, 0.4115], ["Ga", 0.6667, 0.6667, 0.4115], ["Ga", 0.8333, 1.0, 0.4115], ["Ga", 0.6667, 0.1667, 0.4115], ["Ga", 0.8333, 0.5, 0.4115], ["Ga", 0.0, 0.8333, 0.4115], ["Ga", 1.0, 0.3333, 0.4115], ["N", 0.0, 0.5, 0.3985], ["N", 0.1667, 0.8333, 0.3985], ["N", 0.0, 0.0, 0.3985], ["N", 0.1667, 0.3333, 0.3985], ["N", 0.3333, 0.6667, 0.3985], ["N", 0.3333, 0.1667, 0.3985], ["N", 0.5, 0.5, 0.3985], ["N", 0.6667, 0.8333, 0.3985], ["N", 0.5, 0.0, 0.3985], ["N", 0.6667, 0.3333, 0.3985], ["N", 0.8333, 0.6667, 0.3985], ["N", 0.8333, 0.1667, 0.3985], ["Ga", 0.0, 0.5, 0.3587], ["Ga", 0.1667, 0.8333, 0.3587], ["Ga", 0.0, 0.0, 0.3587], ["Ga", 0.1667, 0.3333, 0.3587], ["Ga", 0.3333, 0.6667, 0.3587], ["Ga", 0.3333, 0.1667, 0.3587], ["Ga", 0.5, 0.5, 0.3587], ["Ga", 0.6667, 0.8333, 0.3587], ["Ga", 0.5, 0.0, 0.3587], ["Ga", 0.6667, 0.3333, 0.3587], ["Ga", 0.8333, 0.6667, 0.3587], ["Ga", 0.8333, 0.1667, 0.3587], ["N", 0.1667, 0.6667, 0.3457], ["N", 0.3333, 1.0, 0.3457], ["N", 0.1667, 0.1667, 0.3457], ["N", 0.3333, 0.5, 0.3457], ["N", 0.5, 0.8333, 0.3457], ["N", 0.5, 0.3333, 0.3457], ["N", 0.6667, 0.6667, 0.3457], ["N", 0.8333, 1.0, 0.3457], ["N", 0.6667, 0.1667, 0.3457], ["N", 0.8333, 0.5, 0.3457], ["N", 0.0, 0.8333, 0.3457], ["N", 1.0, 0.3333, 0.3457], ["H", 0.3333, 1.0, 0.325], ["H", 0.1667, 0.1667, 0.325], ["H", 0.3333, 0.5, 0.325], ["H", 0.5, 0.8333, 0.325], ["H", 0.6667, 0.6667, 0.325], ["H", 0.6667, 0.1667, 0.325], ["H", 0.8333, 0.5, 0.325], ["H", 0.0, 0.8333, 0.325], ["H", 1.0, 0.3333, 0.325], ["Ga", 0.9984, 0.5023, 0.9993], ["Ga", 0.1708, 0.8288, 0.9969], ["Ga", 0.9916, 0.9891, 0.9988], ["Ga", 0.1676, 0.3356, 0.0087], ["Ga", 0.3227, 0.6539, 0.9981], ["Ga", 0.3319, 0.1634, 0.9981], ["Ga", 0.502, 0.4965, 0.0022], ["Ga", 0.6577, 0.8221, 0.9943], ["Ga", 0.4949, 0.9951, 0.0053], ["Ga", 0.6657, 0.3347, 0.0016], ["Ga", 0.8327, 0.6645, 0.0016], ["Ga", 0.832, 0.1612, 0.9967], ["N", 0.1654, 0.6634, 0.0134], ["N", 0.3304, 0.9985, 0.0134], ["N", 0.161, 0.1618, 0.0121], ["N", 0.3367, 0.499, 0.0152], ["N", 0.4945, 0.8257, 0.0109], ["N", 0.4955, 0.327, 0.0143], ["N", 0.6657, 0.6667, 0.0133], ["N", 0.8247, 0.9914, 0.0113], ["N", 0.666, 0.1637, 0.012], ["N", 0.8333, 0.4984, 0.0143], ["N", 0.0048, 0.8315, 0.0125], ["N", 0.9967, 0.3324, 0.0126], ["Ga", 0.1666, 0.6669, 0.0522], ["Ga", 0.3312, 0.9994, 0.0528], ["Ga", 0.1659, 0.1632, 0.0528], ["Ga", 0.3359, 0.5023, 0.0541], ["Ga", 0.5001, 0.8304, 0.0519], ["Ga", 0.4991, 0.3323, 0.053], ["Ga", 0.6673, 0.6681, 0.0524], ["Ga", 0.8313, 0.9979, 0.051], ["Ga", 0.6679, 0.1673, 0.0525], ["Ga", 0.8339, 0.5007, 0.0531], ["Ga", 0.0015, 0.8331, 0.052], ["Ga", 0.9968, 0.3336, 0.0529], ["N", 0.0, 0.5, 0.0657], ["N", 0.1667, 0.8333, 0.0657], ["N", 0.0, 0.0, 0.0657], ["N", 0.1667, 0.3333, 0.0657], ["N", 0.3333, 0.6667, 0.0657], ["N", 0.3333, 0.1667, 0.0657], ["N", 0.5, 0.5, 0.0657], ["N", 0.6667, 0.8333, 0.0657], ["N", 0.5, 0.0, 0.0657], ["N", 0.6667, 0.3333, 0.0657], ["N", 0.8333, 0.6667, 0.0657], ["N", 0.8333, 0.1667, 0.0657], ["Ga", 0.0, 0.5, 0.1055], ["Ga", 0.1667, 0.8333, 0.1055], ["Ga", 0.0, 0.0, 0.1055], ["Ga", 0.1667, 0.3333, 0.1055], ["Ga", 0.3333, 0.6667, 0.1055], ["Ga", 0.3333, 0.1667, 0.1055], ["Ga", 0.5, 0.5, 0.1055], ["Ga", 0.6667, 0.8333, 0.1055], ["Ga", 0.5, 0.0, 0.1055], ["Ga", 0.6667, 0.3333, 0.1055], ["Ga", 0.8333, 0.6667, 0.1055], ["Ga", 0.8333, 0.1667, 0.1055], ["N", 0.1667, 0.6667, 0.1185], ["N", 0.3333, 1.0, 0.1185], ["N", 0.1667, 0.1667, 0.1185], ["N", 0.3333, 0.5, 0.1185], ["N", 0.5, 0.8333, 0.1185], ["N", 0.5, 0.3333, 0.1185], ["N", 0.6667, 0.6667, 0.1185], ["N", 0.8333, 1.0, 0.1185], ["N", 0.6667, 0.1667, 0.1185], ["N", 0.8333, 0.5, 0.1185], ["N", 0.0, 0.8333, 0.1185], ["N", 1.0, 0.3333, 0.1185], ["Ga", 0.1667, 0.6667, 0.1582], ["Ga", 0.3333, 1.0, 0.1582], ["Ga", 0.1667, 0.1667, 0.1582], ["Ga", 0.3333, 0.5, 0.1582], ["Ga", 0.5, 0.8333, 0.1582], ["Ga", 0.5, 0.3333, 0.1582], ["Ga", 0.6667, 0.6667, 0.1582], ["Ga", 0.8333, 1.0, 0.1582], ["Ga", 0.6667, 0.1667, 0.1582], ["Ga", 0.8333, 0.5, 0.1582], ["Ga", 0.0, 0.8333, 0.1582], ["Ga", 1.0, 0.3333, 0.1582], ["N", 0.0, 0.5, 0.1712], ["N", 0.1667, 0.8333, 0.1712], ["N", 0.0, 0.0, 0.1712], ["N", 0.1667, 0.3333, 0.1712], ["N", 0.3333, 0.6667, 0.1712], ["N", 0.3333, 0.1667, 0.1712], ["N", 0.5, 0.5, 0.1712], ["N", 0.6667, 0.8333, 0.1712], ["N", 0.5, 0.0, 0.1712], ["N", 0.6667, 0.3333, 0.1712], ["N", 0.8333, 0.6667, 0.1712], ["N", 0.8333, 0.1667, 0.1712], ["Ga", 0.0, 0.5, 0.2109], ["Ga", 0.1667, 0.8333, 0.2109], ["Ga", 0.0, 0.0, 0.2109], ["Ga", 0.1667, 0.3333, 0.2109], ["Ga", 0.3333, 0.6667, 0.2109], ["Ga", 0.3333, 0.1667, 0.2109], ["Ga", 0.5, 0.5, 0.2109], ["Ga", 0.6667, 0.8333, 0.2109], ["Ga", 0.5, 0.0, 0.2109], ["Ga", 0.6667, 0.3333, 0.2109], ["Ga", 0.8333, 0.6667, 0.2109], ["Ga", 0.8333, 0.1667, 0.2109], ["N", 0.1667, 0.6667, 0.2239], ["N", 0.3333, 1.0, 0.2239], ["N", 0.1667, 0.1667, 0.2239], ["N", 0.3333, 0.5, 0.2239], ["N", 0.5, 0.8333, 0.2239], ["N", 0.5, 0.3333, 0.2239], ["N", 0.6667, 0.6667, 0.2239], ["N", 0.8333, 1.0, 0.2239], ["N", 0.6667, 0.1667, 0.2239], ["N", 0.8333, 0.5, 0.2239], ["N", 0.0, 0.8333, 0.2239], ["N", 1.0, 0.3333, 0.2239], ["H", 0.3333, 1.0, 0.2446], ["H", 0.1667, 0.1667, 0.2446], ["H", 0.3333, 0.5, 0.2446], ["H", 0.5, 0.8333, 0.2446], ["H", 0.6667, 0.6667, 0.2446], ["H", 0.6667, 0.1667, 0.2446], ["H", 0.8333, 0.5, 0.2446], ["H", 0.0, 0.8333, 0.2446], ["H", 1.0, 0.3333, 0.2446], ["O", 0.6018, 0.8415, 0.7253], ["Zr", 0.7363, 0.7259, 0.8722], ["O", 0.1695, 0.3515, 0.6076], ["Zr", 0.666, 0.1549, 0.6261], ["O", 0.8018, 0.7535, 0.7583], ["Ba", 0.0035, 0.4451, 0.6352], ["O", 0.3282, 0.655, 0.9102], ["O", 0.4396, 0.5598, 0.7037], ["N", 0.63, 0.7822, 0.9554], ["O", 0.438, 0.0668, 0.9128], ["O", 0.2949, 0.3903, 0.8203], ["O", 0.0674, 0.3676, 0.7174], ["Zr", 0.9359, 0.6745, 0.7545], ["O", 0.6067, 0.3544, 0.8152], ["O", 0.3342, 0.1838, 0.6088], ["N", 0.2851, 0.9132, 0.8157], ["Zr", 0.4413, 0.6078, 0.9383], ["Zr", 0.8799, 0.3579, 0.7224], ["O", 0.7284, 0.8263, 0.8401], ["O", 0.0087, 0.6964, 0.7157], ["O", 0.4903, 0.4823, 0.9653], ["Zr", 0.8262, 0.6001, 0.6898], ["N", 0.5422, 0.089, 0.7834], ["O", 0.3929, 0.4111, 0.9178], ["O", 0.7551, 0.9742, 0.7749], ["Zr", 0.9859, 0.6803, 0.8842], ["O", 0.9778, 0.9723, 0.9614], ["O", 0.0401, 0.1741, 0.7889], ["Ba", 0.375, 0.8753, 0.872], ["O", 0.4833, 0.5509, 0.7642], ["O", 0.536, 0.5873, 0.8702], ["N", 0.649, 0.5025, 0.6612], ["O", 0.844, 0.1846, 0.608], ["Zr", 0.945, 0.9794, 0.7704], ["Ba", 0.1687, 0.9914, 0.7094], ["Zr", 0.1754, 0.2062, 0.6291], ["N", 0.2846, 0.5839, 0.9624], ["O", 0.6617, 0.366, 0.9162], ["Zr", 0.5506, 0.1074, 0.6884], ["N", 0.6765, 0.5404, 0.7181], ["Ba", 0.2948, 0.9104, 0.6323], ["Zr", 0.8255, 0.5206, 0.938], ["O", 0.8674, 0.4369, 0.6859], ["O", 0.1729, 0.8046, 0.906], ["O", 0.0339, 0.9593, 0.8078], ["O", 0.3021, 0.6911, 0.6078], ["Zr", 0.1888, 0.3497, 0.6862], ["O", 0.982, 0.5345, 0.9115], ["Zr", 0.2598, 0.9903, 0.9316], ["Zr", 0.0771, 0.8214, 0.8257], ["Zr", 0.0095, 0.048, 0.8837], ["O", 0.9023, 0.7978, 0.6737], ["O", 0.6671, 0.3644, 0.9655], ["Zr", 0.308, 0.9668, 0.7762], ["O", 0.598, 0.1125, 0.8487], ["O", 0.3755, 0.925, 0.6828], ["O", 0.7982, 0.5883, 0.8579], ["Ba", 0.2186, 0.353, 0.7582], ["O", 0.0525, 0.1899, 0.6625], ["N", 0.7001, 0.1542, 0.7234], ["N", 0.2173, 0.83, 0.9603], ["O", 0.519, 0.9924, 0.6062], ["Ba", 0.547, 0.3559, 0.8719], ["N", 0.828, 0.6763, 0.9118], ["O", 0.8507, 0.1752, 0.9606], ["O", 0.3877, 0.8882, 0.7474], ["O", 0.5151, 0.1744, 0.6508], ["O", 0.1097, 0.8843, 0.7581], ["Ba", 0.8305, 0.0078, 0.6944], ["O", 0.0327, 0.0101, 0.6091], ["Ba", 0.2889, 0.6993, 0.7116], ["Zr", 0.6072, 0.9992, 0.7534], ["O", 0.3192, 0.1593, 0.7837], ["Ba", 0.5787, 0.3239, 0.7583], ["Ba", 0.2437, 0.4337, 0.8724], ["O", 0.9915, 0.5263, 0.9626], ["Zr", 0.172, 0.6562, 0.9372], ["N", 0.6841, 0.3374, 0.6092], ["Ba", 0.5615, 0.5779, 0.8134], ["Zr", 0.4878, 0.1432, 0.8208], ["Zr", 0.1982, 0.1828, 0.8177], ["Ba", 0.8703, 0.4502, 0.8173], ["O", 0.2829, 0.2852, 0.7123], ["N", 0.3426, 0.3385, 0.6561], ["O", 0.9979, 0.2098, 0.9002], ["Zr", 0.4899, 0.4075, 0.6932], ["O", 0.0837, 0.6627, 0.8509], ["O", 0.6969, 0.0948, 0.6633], ["N", 0.3309, 0.1602, 0.9602], ["O", 0.9683, 0.6785, 0.797], ["O", 0.5384, 0.5206, 0.6071], ["Zr", 0.6056, 0.6666, 0.7358], ["Ba", 0.4262, 0.6162, 0.6417], ["Zr", 0.8202, 0.8202, 0.9393], ["O", 0.002, 0.0517, 0.7338], ["O", 0.4863, 0.2272, 0.7066], ["Ba", 0.733, 0.1512, 0.9178], ["O", 0.8112, 0.9088, 0.8998], ["N", 0.8729, 0.4604, 0.7558], ["Zr", 0.4904, 0.3293, 0.9421], ["O", 0.8284, 0.6692, 0.9646], ["O", 0.2041, 0.5211, 0.6676], ["O", 0.3354, 0.1625, 0.8432], ["O", 0.1465, 0.0649, 0.911], ["Ba", 0.8291, 0.751, 0.6276], ["Zr", 0.5322, 0.36, 0.6318], ["Ba", 0.797, 0.061, 0.8242], ["O", 0.0644, 0.1607, 0.8494], ["O", 0.0051, 0.8633, 0.8649], ["N", 0.9975, 0.6692, 0.5959], ["Ba", 0.1114, 0.2384, 0.9445]]}, "definitions": "The barrier for holes is the channel's valence edge less the insulator's, and that for electrons is the insulator's conduction edge less the channel's. By our own rule, the glass's valence edge passes over one filled level for every 20 anions, which in oxides usually puts it 0.2 to 0.7 eV under the highest, and with nitrogen can put it further. Its conduction edge passes over up to as many empty levels that are spread over fewer than ten atoms.", "run_times": ["r²SCAN and HSE06 on the channel's crystal (4 atoms): 11 s on 16 vCPUs (Intel Xeon).", "melt, quench and vibrations of the glass with PET-MAD, 6 runs (98 atoms): 1,295 to 1,901 s each on 4 vCPUs (AMD EPYC).", "r²SCAN relaxation of the glass in the DFT code, 6 runs (98 atoms): 271 to 665 s each on 16 vCPUs (Intel Xeon).", "levels of the glass in the DFT code, once with HSE06 and twice with dielectric-dependent PBE0, 6 runs (98 atoms): 406 to 745 s each on 16 vCPUs (Intel Xeon).", "melt and quench of the insulator on the channel with PET-MAD, 10 runs (279 atoms): 541 to 3,741 s each on 16 vCPUs (AMD EPYC, Intel Xeon).", "r²SCAN relaxation of the stack in the DFT code, 10 runs (369 atoms): 505 to 1,598 s each on 16 vCPUs (Intel Xeon)."]}